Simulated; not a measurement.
{"formula": "LaOsSi", "space_group": "P4/nmm", "property": "orbital make-up of the electronic states", "method": {"name": "r²SCAN, with Löwdin's projections of the states", "program": "our DFT code", "known_error": "In our tests on 61 crystals, our DFT code and VASP agreed within 0.05 eV on a centre and 1 point on a share nine times in ten, but another choice of orbitals often changes a share by 10 to 60% of itself, and typically moves a centre by 0.1 eV, or by 0.3 for an early metal's d and 0.7 for a metal's p."}, "notes": ["Our DFT code projects the states on free atoms' orbitals, made orthogonal by Löwdin's method, and our own script averages over energy, so counts and shares are approximate.", "A shell's centre is the mean energy of the middle 80% of its filled states, over all its element's atoms, and its marks are the means around their 10% and 90% points. Its count includes its share of the bonds, so a formally empty shell has one too.", "Energies are from the Fermi level, and states are counted down to −12 eV, or −17 for La 5d and Si 3p. A shell may have gaps between its marks, so its centre is a mean and needn't be a level. Weight in a distant band can pull a mark far out, and the centre too.", "Densities of states are of both spins, and are converged to about 5%, except beside narrow peaks and in dips. Those at the Fermi level are averaged over about 0.1 eV, so beside a steep edge they take in its tail.", "The rest of the states lies in shells that aren't named, such as most elements' outer s, or in no orbital, as between the atoms. Most metals' empty p shells aren't projected on, so their neighbours' counts and shares take in part of that weight.", "The d shell of La is wide enough to take in part of the neighbours' states, so its weight in the filled states and at the Fermi level can be too high.", "The f shell of La is empty in the free atom, so its count is mixed in from other states, and its weight in the filled states and at the Fermi level depends much on the projection.", "These states are calculated without spin–orbit coupling, which would split Os 5d."], "values": {"filled_shells": {"La 5d": {"electrons_per_atom": 2.2, "centre_eV": -2.07, "lower_mark_eV": -6.6, "upper_mark_eV": -0.2}, "La 4f": {"electrons_per_atom": 0.2, "centre_eV": -1.82, "lower_mark_eV": -4.8, "upper_mark_eV": -0.2}, "Os 5d": {"electrons_per_atom": 7.1, "centre_eV": -2.66, "lower_mark_eV": -5.5, "upper_mark_eV": -0.8}, "Si 3p": {"electrons_per_atom": 2.8, "centre_eV": -3.38, "lower_mark_eV": -5.7, "upper_mark_eV": -1.0}}, "states_at_the_fermi_level_per_eV_per_atom": 0.72, "mean_states_per_eV_per_atom_in_ranges_from_the_fermi_level": {"−1.5 to 0 eV": 0.85, "−0.3 to 0 eV": 0.8, "0 to 0.3 eV": 0.63, "0 to 1.5 eV": 0.59}, "shares_at_the_fermi_level_percent": {"La 5d": 53, "Os 5d": 23, "Si 3p": 10, "La 4f": 4, "the rest": 10}, "states_at_the_fermi_level_per_eV_per_atom_of_its_element": {"La 5d": 1.16, "La 4f": 0.079, "Os 5d": 0.5, "Si 3p": 0.22}}, "structure": {"origin_choice": 2, "cell": {"a": 4.254, "c": 7.223}, "sites": [["La", "2c", 0.25, 0.25, 0.3137], ["Os", "2a", 0.75, 0.25, 0], ["Si", "2c", 0.25, 0.25, 0.8361]], "relaxed_in": "r²SCAN", "starting_structure": "a calculated one from the Open Quantum Materials Database"}, "ground_state": {"method": "r²SCAN", "program": "our DFT code", "energy_above_hull_meV_per_atom": 0, "magnetic_order": "none"}, "notes_on_the_results": {"notes": ["Within 1.5 eV of the Fermi level the density of states, per eV and atom and averaged over about 0.1 eV, is highest (1.51) at −1.20 eV. It stays above half of that from −1.38 to −0.88 eV. Within 1.5 eV of the Fermi level it is lowest (0.18) at +0.50 eV."]}, "run_times": {"this_property": ["Our DFT code, r²SCAN single point with density of states (6 atoms, 320 k-points, 2,304-point k-mesh for the density of states): 18 s on 4 vCPUs (AMD EPYC)."]}}